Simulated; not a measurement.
{"formula": "Ni3Cu3Zn2B", "space_group": "P-62m", "property": "plasma frequency and Fermi velocity", "method": {"name": "r²SCAN", "program": "The DFT code and BoltzTraP2 26.3.1", "known_error": "In our tests on 28 metals, its plasma frequencies missed the measured ones by 13% in the median and were mostly too high, most of all in the magnets Fe and FeSn, at 1.7 and 2.6 times the measured."}, "notes": ["BoltzTraP2 interpolated the bands from 182 irreducible k-points. The sums over the Fermi surface are at 300 K, without spin–orbit coupling. The plasma frequency is Drude's, unscreened. All electrons are taken to have one mean free path λ, which isn't calculated. Correlations that make electrons heavier are left out."], "structure": {"cell": {"a": 6.463, "c": 2.698}, "sites": [["Ni", "3f", 0.2354, 0, 0], ["Cu", "3g", 0.6227, 0, 0.5], ["Zn", "2c", "1/3", "2/3", 0], ["B", "1b", 0, 0, 0.5]], "relaxed_in": "r²SCAN", "starting_structure": "a calculated one from the Alexandria database"}, "values": {"plasma_frequency_eV": 5.13, "rms_fermi_velocity_1e5_m_per_s": 5.25, "resistivity_times_mean_free_path_1e-16_ohm_m2": 10.5, "lowest_plasma_frequency_eV": 4.77, "highest_plasma_frequency_eV": 5.79, "resistivity_times_mean_free_path_along_best_axis_1e-16_ohm_m2": 7.56, "resistivity_times_mean_free_path_along_worst_axis_1e-16_ohm_m2": 13.0}, "ground_state": {"method": "r²SCAN", "program": "dft", "energy_above_hull_meV_per_atom": 50, "magnetic_order": "none"}, "notes_on_the_results": {"notes": ["The plasma frequency is 4.77 eV in the ab plane and 5.79 along c, with a root mean square of 5.13. On their own k-mesh, these sums have 0.40 states per eV and atom at the Fermi level.", "The resistivity times λ is 13.0 × 10⁻¹⁶ Ω m² in the ab plane and 7.56 along c, with a harmonic mean of 10.5."]}, "run_times": {"this_property": ["r²SCAN single point with band energies, 2 runs (9 atoms, 540 k-points): 19 s (bands at 72 k-points) and 30 s (bands at 182 k-points) on 4 vCPUs (AMD EPYC).", "r²SCAN single point with band energies (9 atoms, 540 k-points, bands at 320 k-points): 18 s on 16 vCPUs (AMD EPYC).", "BoltzTraP2, band interpolation and Boltzmann transport, 2 runs (9 atoms, 6 bands): 8 s (72 irreducible k-points) and 9 s (182 irreducible k-points) on 4 vCPUs (AMD EPYC).", "Together these used 9.2 vCPU-minutes."]}}